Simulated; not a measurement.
{"material": "amorphous Ge₁₈Ga₁₄Se₆₈", "nominal_atomic_percent": {"Ga": 14.0, "Ge": 18.0, "Se": 68.0}, "how_its_cells_were_made": "A learned potential (a NEP) cooled 6 melts of about 100 atoms (starting temperature 1200 K) at 0.7 K/ps, under 0.3 GPa, and another, PET-MAD, annealed them. VASP, in r²SCAN+rVV10 without spin, then relaxed each glass's atoms and volume at 0 K. The melts were cooled under a load, which was chosen to bring six trial glasses near their measured densities. So fast a quench leaves more disorder than a real glass has, and the composition may really crystallise or unmix.", "cell": "Number 5 of 6. One cell's values scatter about the glass's.", "atoms_in_the_cell": {"Ga": 14, "Ge": 18, "Se": 68}, "structure": {"method": "A learned potential's quench, last relaxed in r²SCAN+rVV10 by our DFT code.", "cubic_cell_side_angstrom": 14.482, "positions_angstrom": {"Ga": [[10.85, 11.7, 12.26], [6.35, 4.5, 0.23], [4.37, 10.01, 0.17], [0.42, 4.04, 3.5], [13.96, 8.11, 3.84], [8.25, 14.06, 12.53], [14.47, 11.65, 5.24], [8.18, 10.7, 0.25], [10.69, 1.49, 10.48], [5.46, 13.17, 13.61], [2.99, 6.58, 4.47], [3.81, 11.41, 10.6], [11.96, 5.11, 11.88], [12.5, 8.63, 12.34]], "Ge": [[8.59, 11.27, 5.15], [11.66, 9.81, 5.89], [11.17, 1.89, 7.0], [12.86, 3.97, 9.19], [11.27, 5.98, 6.61], [0.82, 9.01, 0.15], [11.78, 0.36, 13.28], [2.61, 3.98, 6.64], [4.96, 3.23, 8.45], [8.15, 2.61, 2.7], [4.48, 14.1, 8.9], [7.98, 7.94, 6.34], [12.97, 3.58, 0.68], [5.65, 10.96, 7.27], [9.74, 0.29, 4.04], [2.41, 12.73, 6.34], [5.79, 5.31, 11.45], [5.88, 6.43, 3.78]], "Se": [[5.18, 10.99, 12.58], [0.68, 4.32, 0.07], [0.51, 9.22, 5.86], [6.51, 8.88, 7.98], [6.37, 9.61, 1.34], [1.06, 2.76, 5.41], [11.33, 12.8, 14.32], [9.16, 9.86, 12.58], [2.63, 11.74, 0.9], [9.07, 4.84, 2.65], [9.78, 7.39, 7.84], [3.8, 4.21, 12.17], [4.6, 8.36, 4.12], [9.64, 0.79, 8.44], [10.01, 1.36, 1.95], [6.58, 12.38, 5.65], [13.24, 1.22, 0.44], [3.37, 10.58, 6.93], [14.45, 7.48, 13.08], [9.22, 12.56, 3.28], [1.85, 12.57, 4.06], [1.07, 11.18, 13.59], [7.88, 1.54, 4.85], [12.72, 0.43, 11.12], [9.16, 12.66, 10.85], [14.13, 4.37, 11.11], [1.66, 2.99, 1.72], [12.85, 10.75, 11.4], [2.72, 13.55, 10.34], [6.19, 5.12, 9.13], [2.51, 6.3, 6.78], [7.67, 13.07, 0.22], [2.97, 8.17, 0.72], [6.23, 2.43, 1.42], [12.35, 11.33, 4.23], [9.95, 10.97, 7.06], [13.3, 1.95, 8.06], [3.51, 13.81, 0.38], [11.62, 7.59, 4.63], [10.46, 8.44, 14.04], [0.3, 12.74, 7.36], [8.34, 9.07, 4.29], [11.72, 0.3, 5.32], [6.06, 0.49, 12.22], [4.87, 3.32, 6.09], [11.09, 7.19, 11.13], [10.63, 3.93, 10.06], [3.92, 0.01, 6.65], [13.92, 9.66, 2.01], [12.58, 3.98, 2.99], [4.24, 4.8, 3.35], [5.62, 7.63, 11.95], [7.65, 4.61, 12.72], [13.28, 5.85, 7.79], [7.41, 6.26, 1.77], [0.99, 6.41, 3.11], [3.09, 9.3, 9.74], [3.31, 7.98, 11.68], [10.2, 9.99, 1.41], [6.1, 1.34, 9.26], [4.01, 5.02, 14.36], [5.92, 12.19, 9.33], [13.31, 9.31, 7.5], [11.22, 4.72, 14.1], [2.64, 3.19, 8.91], [10.19, 3.94, 6.05], [9.69, 1.55, 12.78], [7.22, 5.83, 5.65]]}}, "density": {"method": "The volume that VASP's r²SCAN+rVV10 gave after the learned potential's quench.", "known_error": "It was about 4% under the measured density in 32 chalcogenide glasses and films.", "g_per_cm3": 4.18}, "thermal_conductivity": {"method": "Calculated by the harmonic theory of Allen and Feldman, in r²SCAN+rVV10 without spin, by our plane-wave PAW DFT code. That relaxed the cell's atoms again at its volume, to 0.003 eV/Å, and found its force constants by perturbation theory, at 420 eV and Γ. They were interpolated to 4×4×4 wavevectors. The long-ranged forces of the Born charges are left out in this cell, where the filled and empty levels at that k-point, which may be a defect's, lie within 0.5 eV, and the levels there are smeared by 0.05 eV. A mode's diffusivity sums its couplings to the others by the heat flux, and we gave that sum's delta function a Gaussian's standard deviation of 0.43 meV, which is four spacings of the lower half of the modes. The modes have Bose–Einstein statistics, and the structure is frozen at every temperature. Anharmonicity, the long free paths of sound waves, any electrons' heat and a film's interfaces are left out.", "known_error": "It usually reads low, and it failed its check on changes. For about 35 chalcogenide glasses and films at room temperature, it gave a median of about 0.75 of the measured value, and 0.6 to 1.15 for eight in ten. Most bulk selenides read about 0.7, as did Ge₂Sb₂Te₅, the best-measured film, while one laboratory's films and two Te-rich glasses mostly read high. It followed the changes among bulk Ge–Ga–Se glasses, but among like tellurides it did worse than assuming none. Other temperatures are unchecked, and many such glasses soften or crystallise below 600 K.", "at_300_k_w_per_m_k": 0.15, "along_x_y_and_z_at_300_k_w_per_m_k": [0.148, 0.154, 0.148], "by_temperature_w_per_m_k": {"100 K": 0.132, "150 K": 0.142, "200 K": 0.146, "250 K": 0.149, "300 K": 0.15, "400 K": 0.151, "500 K": 0.152, "600 K": 0.153}}, "run_times": ["r²SCAN+rVV10 relaxation, perturbation theory and Allen–Feldman sums in our DFT code (100 atoms): 3,747 s on 16 vCPUs (AMD EPYC)."]}